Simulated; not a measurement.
{"material": "amorphous SiO₂/largely crystalline HfO₂ with an oxide layer of 75% Zr and 25% Sc", "family": "dipole layers between amorphous silica and largely crystalline hafnia", "design": {"dopant": "Zr", "codopant": "Sc", "share": 25}, "added_cations_1e14_per_cm2": {"Sc": 1.81, "Zr": 5.44}, "method": "Learned potentials made this structure. NEP89 quenched the two films, and PET-MAD relaxed them, and then, with every mass set to 25 u, melted the middle of the stack at 5000 K, held it at 3200 K for 4.5 ps, cooled it to 1400 K in 9 ps and then to 100 K, and relaxed it. r²SCAN at 500 eV (PAW, Γ point, dipole correction) then relaxed it for up to 12 steps, towards 0.12 eV/Å. Atoms tagged 0 stayed where the potentials put them, and those tagged 2 moved as one body. The undoped stacks' and crystalline oxides' values were calculated beforehand in the DFT code, with the same PAW files. A threshold shift is the vacuum step of a blank, which is the same stack with a layer of HfO₂, less this stack's.", "check_against_measurements": "This method missed its check: for six elements, differences between mean shifts were 0.32 V off, where 0.25 was allowed and predicting no change gives 0.44. That supports a large change's direction, and not its size. The other quantities are unchecked. Measured with Sc alone, in other stacks: −0.05 V for a whole film of its oxide, with fixed charge taken out (Adachi et al., ECS Transactions 11(4), 157, 2007). No measured shift was compared for Zr.", "limits": "There is no silicon channel, gate metal or fixed charge, and the layer was put at the interface by hand. The potentials have no explicit long-range electrostatics. PET-MAD's energies favour large dipoles more than r²SCAN's do, so it probably exaggerates differences between layers. The slab's free faces can set its gap. The melt's height is fixed by an assumed volume for each oxide, which the added thickness mostly repeats.", "note": "This is one small glass. Its step scatters from glass to glass by 0.6 to 1.2 V, depending on the layer, so only the mean of many is a prediction. A state's shares are as the DFT code divides it among the atoms, and another division would give other shares.", "zero_of_the_shifts": "The blank only adds HfO₂ to HfO₂, which should shift nothing, yet its vacuum step lies 0.26 ± 0.05 V from that of the stack with no layer, for an unknown cause. So the zero of these shifts is unsure by about that much, and those from the blank were mostly more negative than the measured ones. This layer's mean shift is negative from the blank and positive from the stack with no layer, so the calculation doesn't show which way it moves a threshold.", "threshold_shift_of_all_cells_V": {"mean": -0.095, "standard_error": 0.066, "cells": 127, "mean_from_the_stack_with_no_layer": 0.167}, "r2SCAN": {"vacuum_step_hafnia_less_silica_eV": -1.692, "slab_gap_eV": 4.141, "highest_filled_state_shares": {"O": 0.95, "Si": 0.01, "Hf": 0.02, "Zr": 0.01, "Sc": 0.01}, "lowest_empty_state_shares": {"O": 0.38, "Si": 0.0, "Hf": 0.61, "Zr": 0.01, "Sc": 0.0}, "threshold_shift_V": -0.17, "largest_force_left_eV_per_angstrom": 0.097, "dopants": {"Sc": {"effective_coordination_number": 5.19, "oxygen_bond_angstrom": 2.089, "share_of_its_oxygens_on_Si": 0.4, "share_of_its_oxygens_on_Hf": 0.5}, "Zr": {"effective_coordination_number": 5.19, "oxygen_bond_angstrom": 2.066, "share_of_its_oxygens_on_Si": 0.26, "share_of_its_oxygens_on_Hf": 0.67}}, "Si_O_Si_bridges": 42, "oxygens_on_one_Si": 12, "O_O_bonds": 0}, "structure_from_the_learned_potentials": {"cell_angstrom": [10.5, 10.5, 29.0], "elements": "O O O O Si O Si O O O O O Si O O Si Si Si O Si Si O O O Si O Si O O Si O O O Si O O O O O Si Si O O Si O O O O O Si Si O O O O O O Si Si O Si O O O Si Si O O Si O O Si O Hf Hf O O O O O O O O O O O O Hf O O Hf Hf O O O Hf Hf O O Hf O Hf Hf O Hf Hf Hf Hf O O Hf O Hf O O O O O O O O O O Hf O O O O Hf Hf Hf Hf O O O O Hf O Hf O O Hf O O O O O O Zr O O Zr Sc Zr O O O Zr Zr O O O Zr O O Sc O", "tags": "01001111001000010100011011110001001000001110110010001011111100011010110121211222221112211222122211121112112111222212111121112122211212222221211111111111111111111111111", "positions_angstrom": [[7.958, 3.794, 7.658], [6.277, 8.847, 10.101], [5.118, 6.359, 5.358], [9.864, 5.05, 6.107], [2.867, 9.689, 9.599], [0.918, 2.882, 9.868], [3.682, 5.118, 10.276], [2.389, 9.807, 14.415], [9.252, 0.925, 7.81], [0.346, 1.408, 5.677], [1.817, 6.924, 12.675], [6.62, 9.999, 7.672], [1.799, 3.466, 8.621], [5.679, 4.941, 7.447], [5.818, 0.955, 5.499], [9.872, 4.531, 14.965], [1.825, 1.175, 6.354], [7.006, 9.965, 11.071], [1.164, 7.209, 6.565], [4.845, 2.131, 6.05], [5.746, 4.946, 5.814], [6.563, 3.948, 9.704], [5.509, 2.691, 13.136], [1.703, 10.051, 6.36], [0.967, 1.37, 10.515], [7.9, 6.462, 10.024], [8.939, 9.398, 13.328], [6.536, 4.989, 11.98], [5.318, 7.782, 7.688], [0.31, 5.913, 7.139], [3.46, 8.271, 6.013], [0.859, 1.515, 12.114], [8.858, 8.914, 8.839], [5.643, 9.071, 8.621], [5.997, 0.282, 12.018], [2.117, 8.838, 8.438], [7.311, 4.863, 5.35], [4.976, 3.59, 5.298], [1.847, 2.175, 7.642], [2.095, 8.552, 6.84], [9.246, 7.377, 9.462], [8.794, 5.708, 15.18], [7.748, 0.491, 10.044], [9.296, 1.217, 6.18], [8.702, 0.442, 13.747], [3.268, 3.965, 9.193], [4.357, 10.012, 8.939], [9.771, 6.56, 8.164], [8.307, 8.512, 14.52], [6.4, 3.652, 8.131], [5.002, 7.804, 6.088], [8.697, 2.614, 5.604], [0.044, 7.422, 10.522], [8.28, 0.032, 5.631], [10.318, 0.341, 10.038], [3.528, 0.983, 12.657], [2.514, 8.698, 10.869], [9.021, 0.03, 9.138], [5.264, 4.259, 12.713], [2.403, 6.114, 10.313], [6.719, 10.214, 6.035], [3.318, 1.574, 5.776], [5.481, 2.404, 7.56], [4.728, 5.223, 13.889], [5.068, 1.07, 13.1], [8.514, 4.124, 6.162], [2.335, 0.654, 9.989], [6.064, 8.851, 5.41], [6.623, 5.446, 10.408], [8.128, 9.15, 11.93], [1.253, 4.799, 7.872], [1.62, 7.327, 11.078], [6.294, 2.483, 21.878], [9.008, 9.456, 19.501], [7.759, 2.481, 23.271], [8.044, 8.678, 17.74], [9.857, 4.264, 19.83], [1.041, 5.984, 21.882], [1.042, 9.488, 21.878], [1.044, 2.487, 21.888], [9.017, 9.497, 21.681], [3.805, 7.737, 23.637], [3.039, 1.04, 16.212], [7.703, 0.525, 19.508], [1.911, 5.986, 18.101], [6.611, 4.229, 23.7], [3.768, 9.498, 21.682], [1.313, 0.789, 17.489], [4.683, 6.122, 18.03], [3.804, 4.235, 23.648], [5.181, 7.732, 22.172], [7.764, 5.98, 23.27], [2.908, 5.005, 15.701], [1.366, 7.736, 23.69], [9.02, 2.484, 21.689], [5.175, 0.734, 22.17], [5.917, 4.298, 18.227], [2.242, 2.913, 17.713], [7.42, 1.048, 16.643], [10.425, 0.737, 22.173], [4.751, 2.421, 18.006], [6.29, 7.693, 18.386], [3.638, 9.554, 19.438], [6.617, 7.732, 23.696], [3.346, 6.051, 19.576], [6.266, 0.979, 18.223], [7.764, 9.485, 23.267], [3.414, 2.529, 19.598], [10.125, 0.665, 20.168], [4.91, 0.746, 20.012], [2.514, 5.984, 23.267], [6.291, 9.483, 21.882], [2.512, 2.485, 23.276], [9.051, 4.236, 23.644], [2.282, 4.221, 19.857], [1.36, 0.734, 23.7], [0.374, 7.812, 15.97], [2.408, 7.908, 19.643], [0.012, 9.729, 18.072], [7.242, 5.764, 18.55], [9.051, 0.733, 23.646], [10.261, 7.773, 19.979], [4.867, 4.249, 19.974], [8.862, 6.228, 19.624], [6.608, 0.734, 23.696], [9.007, 3.192, 14.625], [3.802, 0.737, 23.644], [1.363, 4.238, 23.702], [10.429, 7.737, 22.168], [9.013, 2.242, 19.583], [1.437, 8.094, 14.327], [10.428, 4.233, 22.176], [4.915, 7.841, 19.974], [9.018, 5.986, 21.684], [9.056, 7.738, 23.638], [3.771, 5.982, 21.684], [2.512, 9.488, 23.266], [3.768, 2.489, 21.69], [5.176, 4.23, 22.176], [9.853, 6.369, 17.899], [6.292, 5.98, 21.885], [0.746, 4.309, 18.177], [7.644, 7.839, 19.985], [6.417, 7.183, 16.349], [0.433, 1.0, 15.594], [0.517, 4.884, 13.887], [2.523, 9.374, 17.516], [3.489, 7.771, 15.313], [8.95, 1.429, 15.397], [10.301, 2.212, 18.08], [5.144, 0.317, 14.569], [3.567, 3.137, 16.134], [2.452, 4.872, 13.725], [8.518, 7.406, 16.087], [0.119, 4.227, 16.367], [5.357, 4.17, 16.316], [2.405, 0.778, 19.332], [3.95, 9.71, 15.818], [0.965, 7.842, 18.045], [3.87, 4.359, 11.746], [5.078, 5.965, 10.06], [7.274, 2.894, 18.722], [1.869, 1.174, 13.756], [5.172, 9.611, 17.854], [0.025, 9.042, 13.267], [4.701, 6.118, 15.736], [2.686, 2.93, 14.28]]}, "structure_after_r2SCAN": {"cell_angstrom": [10.5, 10.5, 29.0], "elements": "O O O O Si O Si O O O O O Si O O Si Si Si O Si Si O O O Si O Si O O Si O O O Si O O O O O Si Si O O Si O O O O O Si Si O O O O O O Si Si O Si O O O Si Si O O Si O O Si O Hf Hf O O O O O O O O O O O O Hf O O Hf Hf O O O Hf Hf O O Hf O Hf Hf O Hf Hf Hf Hf O O Hf O Hf O O O O O O O O O O Hf O O O O Hf Hf Hf Hf O O O O Hf O Hf O O Hf O O O O O O Zr O O Zr Sc Zr O O O Zr Zr O O O Zr O O Sc O", "tags": "01001111001000010100011011110001001000001110110010001011111100011010110121211222221112211222122211121112112111222212111121112122211212222221211111111111111111111111111", "positions_angstrom": [[7.958, 3.794, 7.658], [6.262, 8.885, 10.112], [5.118, 6.359, 5.358], [9.864, 5.05, 6.107], [2.861, 9.736, 9.572], [0.881, 2.91, 9.836], [3.678, 5.199, 10.197], [2.3, 10.157, 14.345], [9.252, 0.925, 7.81], [0.346, 1.408, 5.677], [1.805, 7.093, 12.633], [6.62, 9.999, 7.672], [1.799, 3.466, 8.621], [5.679, 4.941, 7.447], [5.818, 0.955, 5.499], [9.814, 4.883, 14.706], [1.825, 1.175, 6.354], [6.954, 10.062, 11.038], [1.164, 7.209, 6.565], [4.845, 2.131, 6.05], [5.746, 4.946, 5.814], [6.555, 3.983, 9.698], [5.53, 2.9, 13.075], [1.703, 10.051, 6.36], [0.94, 1.401, 10.48], [7.892, 6.509, 9.964], [8.958, 9.753, 13.21], [6.546, 5.144, 11.917], [5.318, 7.782, 7.688], [0.31, 5.913, 7.139], [3.46, 8.271, 6.013], [0.822, 1.62, 12.062], [8.858, 8.914, 8.839], [5.643, 9.071, 8.621], [5.943, 0.46, 11.909], [2.117, 8.838, 8.438], [7.311, 4.863, 5.35], [4.976, 3.59, 5.298], [1.847, 2.175, 7.642], [2.095, 8.552, 6.84], [9.245, 7.394, 9.44], [8.901, 6.222, 14.806], [7.735, 0.531, 9.991], [9.296, 1.217, 6.18], [8.786, 0.859, 13.348], [3.261, 3.998, 9.174], [4.357, 10.012, 8.939], [9.771, 6.56, 8.164], [8.374, 9.202, 14.614], [6.4, 3.652, 8.131], [5.002, 7.804, 6.088], [8.697, 2.614, 5.604], [0.04, 7.472, 10.496], [8.28, 0.032, 5.631], [10.308, 0.335, 10.041], [3.505, 1.259, 12.552], [2.513, 8.778, 10.858], [9.016, 0.03, 9.13], [5.259, 4.458, 12.646], [2.399, 6.197, 10.272], [6.719, 10.214, 6.035], [3.318, 1.574, 5.776], [5.481, 2.404, 7.56], [4.725, 5.502, 13.745], [5.045, 1.301, 12.979], [8.514, 4.124, 6.162], [2.313, 0.702, 9.937], [6.064, 8.851, 5.41], [6.618, 5.511, 10.335], [8.036, 9.267, 11.957], [1.253, 4.799, 7.872], [1.61, 7.415, 11.023], [6.226, 2.979, 21.668], [8.951, 9.941, 19.295], [7.691, 2.977, 23.06], [8.023, 9.096, 17.565], [9.799, 4.76, 19.625], [0.973, 6.479, 21.671], [0.973, 9.984, 21.668], [0.976, 2.982, 21.677], [8.949, 9.992, 21.47], [3.737, 8.233, 23.427], [2.978, 1.456, 16.024], [7.66, 1.004, 19.269], [1.881, 6.472, 17.891], [6.543, 4.725, 23.49], [3.7, 9.994, 21.471], [1.243, 1.264, 17.299], [4.645, 6.583, 17.818], [3.735, 4.731, 23.437], [5.113, 8.228, 21.961], [7.696, 6.476, 23.059], [2.857, 5.406, 15.491], [1.298, 8.232, 23.48], [8.951, 2.98, 21.478], [5.107, 1.23, 21.96], [5.881, 4.759, 18.041], [2.201, 3.384, 17.505], [7.338, 1.444, 16.398], [10.357, 1.232, 21.962], [4.701, 2.882, 17.808], [6.252, 8.146, 18.187], [3.59, 10.029, 19.253], [6.548, 8.227, 23.486], [3.301, 6.523, 19.364], [6.224, 1.45, 17.997], [7.696, 9.981, 23.056], [3.348, 3.008, 19.388], [10.064, 1.153, 19.959], [4.858, 1.219, 19.804], [2.445, 6.479, 23.056], [6.223, 9.979, 21.671], [2.444, 2.981, 23.065], [8.983, 4.731, 23.434], [2.224, 4.704, 19.645], [1.291, 1.229, 23.489], [0.391, 8.225, 15.834], [2.36, 8.373, 19.483], [-0.034, 10.21, 17.878], [7.198, 6.216, 18.385], [8.982, 1.229, 23.435], [10.207, 8.256, 19.767], [4.813, 4.722, 19.772], [8.816, 6.709, 19.423], [6.54, 1.23, 23.486], [8.82, 3.597, 14.538], [3.733, 1.232, 23.433], [1.295, 4.733, 23.492], [10.36, 8.232, 21.958], [8.968, 2.735, 19.374], [1.437, 8.416, 14.2], [10.359, 4.729, 21.966], [4.866, 8.313, 19.765], [8.95, 6.482, 21.474], [8.987, 8.233, 23.427], [3.703, 6.477, 21.474], [2.444, 9.984, 23.055], [3.7, 2.984, 21.479], [5.108, 4.726, 21.965], [9.809, 6.804, 17.693], [6.224, 6.475, 21.675], [0.687, 4.798, 17.937], [7.582, 8.312, 19.802], [6.433, 7.564, 16.154], [0.33, 1.452, 15.42], [0.465, 4.937, 13.586], [2.481, 9.812, 17.369], [3.482, 8.154, 15.154], [8.833, 1.755, 15.089], [10.295, 2.72, 17.915], [5.138, 0.566, 14.448], [3.553, 3.558, 15.955], [2.406, 5.163, 13.524], [8.531, 7.79, 15.934], [0.058, 4.699, 16.135], [5.346, 4.606, 16.141], [2.353, 1.253, 19.131], [3.905, 10.074, 15.701], [0.935, 8.318, 17.887], [3.873, 4.493, 11.678], [5.076, 6.025, 9.952], [7.237, 3.35, 18.475], [1.868, 1.524, 13.691], [5.132, 10.062, 17.652], [-0.008, 9.241, 13.108], [4.698, 6.514, 15.524], [2.756, 3.274, 14.108]]}, "run_times": ["melt and quench of 2 cells with the learned potential PET-MAD, 64 runs (167 atoms): 2,352 to 5,204 s each on 4 vCPUs (AMD EPYC, Intel Xeon).", "r²SCAN relaxation, 128 runs (167 atoms): 99 to 1,208 s each on 16 vCPUs (AMD EPYC, Intel Xeon).", "HSE06 single point, 4 runs (167 atoms): 460 to 646 s each on 16 vCPUs (AMD EPYC)."]}